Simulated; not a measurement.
{"property": "core-level binding energies and their shifts (XPS)", "surface": "bare β-Si₃N₄(0001)", "species": "AlMe2Cl (chlorodimethylaluminium), after a reaction on the surface. It is split into Al (bonded to the surface's N), 2 × CH3 (bonded to the surface's Si) and Cl (bonded to the surface's Si). Within the adsorbate 2 Al–C and 1 Al–Cl bonds opened.", "structure_from": "r²SCAN+rVV10 in our DFT code relaxed it, after a search with a learned potential. That search was for the whole adsorbate and met this product on the way, so other products may lie lower, and the barrier to it wasn't calculated. In that functional it lies at -7.14 eV from the clean slab and the free adsorbate.", "series": ["Core levels of the products of the adsorption of the methylaluminium chlorides on bare β-Si₃N₄(0001), changing the number of Cl", "Core levels of the products of the adsorption of compounds of Al on bare β-Si₃N₄(0001), changing the ligands", "Core levels of the products of the adsorption of AlMe2Cl on β-Si₃N₄(0001), changing how the surface is ended"], "slab": "The slab was cut from the bulk crystal, with five atomic planes. Its lowest layers are held at the bulk's places, and their cut bonds are capped with H. Its top was annealed with the learned potential PET-MAD-S 1.6, and r²SCAN+rVV10 then chose among several forms. Here its cell has 45 Si, 60 N, 24 H, Al, 2 C and Cl in all, on 1.50 nm², which makes 0.67 of the added species per nm². This is the cleaved face, whose threefold Si and twofold N atoms have states in the gap. The crystal's own narrow channels run straight through the slab, to its held back. The clean face is metastable, as a rearranged form of a slab of 123 atoms lies about 1.5 eV lower in r²SCAN+rVV10.", "definition": "A binding energy is the energy that takes one electron out of that atom's core shell, with the other electrons relaxed and the nuclei held, as in the main line of an X-ray photoelectron spectrum (XPS). It counts from the clean face's vacuum level, with the substrate's own lines held where they are on the clean face, as spectra are aligned in practice. A measured spectrum counts from the sample's Fermi level, and so lies several eV lower, so it's the distances between the lines here, the substrate's included, that compare with one. A shift is this line less the other, so that a positive one is a higher binding energy. Its initial-state part is the change in the depth of the shell's Kohn–Sham level without a hole, and its final-state part is the rest, which is negative where the hole is better screened. Satellites, multiplets and vibrations are left out.", "method": "Plane-wave PAW DFT in VASP 6.6.1, in r²SCAN, HSE06 and PBEsol, all on that one structure, with a cutoff of 450 eV, real-space projectors, Gaussian smearing of 0.05 eV, the Γ point, and the Coulomb kernel cut off across the vacuum. The PAW files are Si_GW, N_GW, H, Al_GW, C and Cl_GW. Each energy is the difference of two self-consistent total energies, with and without the hole (ΔSCF). The hole is spherical and has no spin, and the rest of the core is frozen. The runs have no spin. The electron leaves the slab. Our own classical correction turns the thin slab, with a hole in every cell, into a thick solid with one hole. It treats the hole as a charge in a layered dielectric (after Komsa and Pasquarello, Phys. Rev. Lett. 110, 095505, 2013), whose permittivity is the slab's own answer to a field in r²SCAN. With a hole the bands' fillings are held, with few or no empty bands, so VASP's warnings of too few bands and of their order are expected. The energy is minimised until a step gains under 3 meV, or for at most 16 steps (twice, if those still gain over 30), in PBEsol from the ground state's orbitals, and then in each other functional from the last one's. That aims at the state which grows out of the ground state, though where the hole pulls an empty level down, electrons can drift into it. Charges are Bader's, from critic2, and count the hole's own. They're only a rough guide to a shift, since a hole makes its atom's basin swell, and the border between two atoms of one element moves easily. So a species' gain of Bader electrons overstates what the hole draws from the slab, most of all where its atom is bonded to the surface. A bond here is a distance within about 0.4 Å of the sum of two covalent radii. For H that is 0.3 Å, so a line's fragment may be named without an H that bridges to the surface.", "scale": "The calculation gives only differences, so each functional is made to match one measured line of each element, which no shift depends on: Al 2p3/2 at 72.7 eV from the Fermi level in aluminium (as given by Preobrajenski et al., 2021), with HSE06 made to match r²SCAN on AlCl3 gas instead; Cl 2p3/2 at 207.39 eV in HCl gas (as given by Beach, 1985); C 1s at 290.84 eV in CH4 gas (as given by Wang and Chong, 2025); Si 2p3/2 at 107.1 eV in SiH4 gas (our estimate from the 107.3 eV that Ozaki et al., 2016 give for Si 2p, which we take for the doublet's centre); N 1s at 405.52 eV in NH3 gas (as given by Jana and Herbert, 2023). ", "known_errors": "Our lab check was on OH, water and small molecules on oxides, half of them on TiO₂. r²SCAN missed 14 measured shifts between two lines of one element in one sample by 0.30 eV on average, or 11% of their mean size (HSE06 by 0.31 eV and PBEsol by 0.29 eV), and by 1.1 at most, and had the right sign in 14 of the 14 of 0.2 eV or more. It missed 4 distances between lines of unlike elements by 0.34 eV on average, or 0.16% (HSE06 by 0.26 eV and PBEsol by 0.53 eV), and by 0.5 at most. That met our own marks. It had no case like this one, with such a species on this sort of substrate, so these values' errors may be larger. The scale of Al is set in a metallic crystal, and carries over to other materials less well. On such scales r²SCAN's binding energies of gases were off from measurements by -0.1 to +0.1 eV for Sn, -1.2 to -0.3 eV for Ti, -1.1 to -0.3 eV for Cr, +0.3 to +0.4 eV for Fe and +0.2 to +0.9 eV for Co (at most 0.3%), and no other element was tested. A distance between such a line and another element's has that error too, and shifts between like compounds should be surer. On the molecules by which we chose the PAW files, r²SCAN's shifts differed on average from those of all-electron PySCF, whose whole core relaxes, by 0.15 eV for Al (6%; 6 molecules; 0.09 eV in the final-state part alone), 0.09 eV for Cl (3%; 7 molecules; 0.03 eV in the final-state part alone), 0.05 eV for C (1%; 10 molecules; 0.03 eV in the final-state part alone), 0.18 eV for Si (7%; 6 molecules; 0.11 eV in the final-state part alone) and 0.04 eV for N (1%; 8 molecules; 0.02 eV in the final-state part alone). In tests on a few insulators and semiconductors, a line moved by 0.03 eV on average and 0.16 at most with the holes twice as far apart, at the same coverage (21 holes, in PBEsol); by 0.03 eV on average and 0.10 at most with a thicker slab (9 holes, in PBEsol); by 0.01 eV on average and 0.08 at most with a finer k-mesh (15 holes, in PBEsol); by 0.03 eV on average and 0.13 at most with a cutoff of 600 eV and exact projectors (9 holes, in r²SCAN). Between our thin slabs of one compound, the distance of the substrate's own lines from each other varies by up to about 0.4 eV (0.7 in SrTiO₃). No shift of a surface species from a free molecule was checked against measurements, and such a one also has the error of the face's vacuum level. The lines are for this coverage, and include the field of the species in the other cells. In three PBEsol tests outside metals, a quarter of the coverage moved a line by 0.14 to 0.37 eV, or 14 to 27% of the species' change to the vacuum level. A line also depends on its structure: bonds 0.02 Å shorter moved one molecule's Hf 4f by 0.22 eV.", "substrate": {"about": "Its own lines are of a hole on one atom near the clean slab's middle, which is only 3 Å under its outermost atoms, moved by their initial-state shifts to the mean of that element's atoms there.", "binding_energy_eV": {"Si 2p3/2": {"r²SCAN": 106.81, "HSE06": 106.81, "PBEsol": 106.73}, "N 1s": {"r²SCAN": 402.64, "HSE06": 402.66, "PBEsol": 402.81}}, "standard_deviation_of_those_atoms'_levels_in_r²SCAN_eV": {"Si": 0.15, "N": 0.25}, "electronic_permittivity_in_the_slab's_middle_in_r²SCAN": 4.3, "change_of_the_vacuum_level_from_the_clean_face's_in_r²SCAN_eV": -0.32}, "lines": [{"line": "Al 2p3/2", "atom": "Al1", "which_is": "Al, bonded to 3 N of the surface", "atoms_like_it_with_itself": 1, "bond_lengths_ang": {"surface N": [1.87, 1.87, 1.88]}, "height_over_the_clean_face's_outermost_heavy_atom_ang": -0.3, "binding_energy_eV": {"r²SCAN": 80.42, "HSE06": 80.39, "PBEsol": 80.23}, "shifts": [{"from": "free AlMe2Cl's Al bonded to 2 C and Cl", "eV": {"r²SCAN": -0.04, "HSE06": -0.05, "PBEsol": -0.14}, "initial-state_part_in_r²SCAN_eV": 1.68, "final-state_part_in_r²SCAN_eV": -1.72}], "in_r²SCAN": {"bader_charge_without_and_with_the_hole_e": [2.37, 2.51], "species'_gain_of_bader_electrons_with_the_hole": 0.73, "correction_for_the_hole's_images_already_included_eV": 1.85}}, {"line": "Cl 2p3/2", "atom": "Cl2", "which_is": "Cl, bonded to Si of the surface", "atoms_like_it_with_itself": 1, "bond_lengths_ang": {"surface Si": [2.06]}, "height_over_the_clean_face's_outermost_heavy_atom_ang": 1.6, "binding_energy_eV": {"r²SCAN": 205.07, "HSE06": 205.05, "PBEsol": 205.08}, "shifts": [{"from": "free AlMe2Cl's Cl bonded to Al", "eV": {"r²SCAN": -0.28, "HSE06": -0.28, "PBEsol": -0.28}, "initial-state_part_in_r²SCAN_eV": 1.13, "final-state_part_in_r²SCAN_eV": -1.41}], "in_r²SCAN": {"bader_charge_without_and_with_the_hole_e": [-0.76, 0.0], "species'_gain_of_bader_electrons_with_the_hole": 0.23, "correction_for_the_hole's_images_already_included_eV": 2.04}}, {"line": "C 1s", "atom": "C3", "which_is": "C in CH3, bonded to 3 H, and to Si of the surface", "atoms_like_it_with_itself": 2, "bond_lengths_ang": {"H": [1.09, 1.09, 1.09], "surface Si": [1.87]}, "height_over_the_clean_face's_outermost_heavy_atom_ang": 1.4, "binding_energy_eV": {"r²SCAN": 289.38, "HSE06": 289.39, "PBEsol": 289.45}, "shifts": [{"from": "free AlMe2Cl's C bonded to 3 H and Al", "eV": {"r²SCAN": -0.52, "HSE06": -0.55, "PBEsol": -0.55}, "initial-state_part_in_r²SCAN_eV": 0.73, "final-state_part_in_r²SCAN_eV": -1.25}], "in_r²SCAN": {"bader_charge_without_and_with_the_hole_e": [-0.77, -1.4], "species'_gain_of_bader_electrons_with_the_hole": 0.25, "correction_for_the_hole's_images_already_included_eV": 2.06}}, {"line": "Si 2p3/2", "atom": "Si4", "which_is": "surface Si bonded to 3 N, and to Cl of the species", "atoms_like_it_with_itself": 1, "bond_lengths_ang": {"N": [1.71, 1.75, 1.76], "species Cl": [2.06]}, "height_over_the_clean_face's_outermost_heavy_atom_ang": -0.2, "binding_energy_eV": {"r²SCAN": 107.82, "HSE06": 107.86, "PBEsol": 107.69}, "shifts": [{"from": "the substrate's own line", "eV": {"r²SCAN": 1.01, "HSE06": 1.05, "PBEsol": 0.96}, "initial-state_part_in_r²SCAN_eV": 1.0, "final-state_part_in_r²SCAN_eV": 0.01}], "in_r²SCAN": {"bader_charge_without_and_with_the_hole_e": [3.02, 2.8], "correction_for_the_hole's_images_already_included_eV": 1.89}}, {"line": "N 1s", "atom": "N5", "which_is": "surface N bonded to 2 Si, and to Al of the species", "atoms_like_it_with_itself": 3, "bond_lengths_ang": {"Si": [1.73, 1.74], "species Al": [1.87]}, "height_over_the_clean_face's_outermost_heavy_atom_ang": -0.4, "binding_energy_eV": {"r²SCAN": 402.52, "HSE06": 402.56, "PBEsol": 402.69}, "shifts": [{"from": "the substrate's own line", "eV": {"r²SCAN": -0.12, "HSE06": -0.1, "PBEsol": -0.12}, "initial-state_part_in_r²SCAN_eV": -0.06, "final-state_part_in_r²SCAN_eV": -0.06}], "in_r²SCAN": {"bader_charge_without_and_with_the_hole_e": [-2.29, -1.72], "range_of_the_like_atoms'_initial-state_shifts_from_this_one_eV": [-0.09, 0.1], "correction_for_the_hole's_images_already_included_eV": 1.85}}, {"line": "Si 2p3/2", "atom": "Si6", "which_is": "surface Si bonded to 3 N, and to C of the species", "atoms_like_it_with_itself": 2, "bond_lengths_ang": {"N": [1.73, 1.77, 1.78], "species C": [1.87]}, "height_over_the_clean_face's_outermost_heavy_atom_ang": -0.2, "binding_energy_eV": {"r²SCAN": 106.95, "HSE06": 106.97, "PBEsol": 106.89}, "shifts": [{"from": "the substrate's own line", "eV": {"r²SCAN": 0.14, "HSE06": 0.16, "PBEsol": 0.16}, "initial-state_part_in_r²SCAN_eV": 0.09, "final-state_part_in_r²SCAN_eV": 0.05}], "in_r²SCAN": {"bader_charge_without_and_with_the_hole_e": [2.98, 2.59], "correction_for_the_hole's_images_already_included_eV": 1.89}}], "agreement_of_the_functionals": {"shifts_whose_sign_they_agree_on": 4, "shifts_whose_sign_they_disagree_on": 0, "other_shifts_within_0.1_eV_of_zero_in_one_or_more": 2, "their_mean_span": "0.04 eV, or 13% of the shifts' mean size"}, "clean_face's_top_atoms'_binding_energies_in_r²SCAN_eV": ["N bonded to 3 Si, 0.0 Å deep: 404.16", "Si bonded to 3 N, 0.5 Å deep: 107.24", "N bonded to 2 Si, 0.2 Å deep: 401.74", "Si bonded to 4 N, 1.6 Å deep: 106.64", "N bonded to 3 Si, 1.7 Å deep: 402.12", "N bonded to 3 Si, 1.7 Å deep: 402.98"], "structure": {"about": "In Å, with z along the outward normal. The atoms with lines are numbered, and the rest of the species and the slab's nearest atoms follow.", "cell_ang": [[13.158, 0.0, 0.0], [-6.579, 11.395, 0.0], [0.0, 0.0, 20.0]], "atoms": ["Al1 0.00 0.00 0.00", "Cl2 2.06 1.41 1.90", "C3 0.13 -2.60 1.73", "Si4 1.54 2.23 0.08", "N5 -1.57 -1.02 -0.06", "Si6 1.07 -2.48 0.12", "H 0.75 -3.18 2.41", "H -0.83 -3.10 1.62", "H -0.04 -1.62 2.19", "C -2.32 1.17 1.72", "H -3.10 0.88 2.43", "H -2.34 2.25 1.62", "H -1.36 0.90 2.17", "N -0.12 1.88 -0.07", "Si -2.69 0.29 0.12", "N 1.65 -0.87 -0.07", "Si -1.49 -2.18 -1.36", "N 2.10 1.47 -1.40", "N 2.16 3.86 0.24", "N 0.20 -2.58 -1.42", "N 2.24 -3.82 0.24", "N -2.35 1.10 -1.42", "N -4.46 2.79 0.06", "N -0.21 -5.24 0.07", "N -4.44 -0.04 0.25", "Si 1.38 -5.26 -0.18", "Si 3.85 3.83 -0.18", "N -1.95 -1.36 -2.85", "Si 1.51 2.21 -2.86", "Si 2.61 -0.20 -1.36", "Si 1.14 -2.43 -2.85", "Si -1.17 2.37 -1.37", "N -2.22 -3.74 -1.27", "N 4.61 2.45 0.06", "Si 1.36 5.31 -0.19", "Si 3.88 -3.85 -0.19", "Si -2.70 0.21 -2.85"]}, "run_times": ["the ground state of a slab in VASP, in PBEsol and then r²SCAN and then HSE06, with its answer to a field (133 atoms): 825 s on 16 vCPUs (AMD EPYC).", "a core hole of a slab in VASP, in PBEsol and then r²SCAN and then HSE06, 6 runs (133 atoms): 504 to 679 s each on 16 vCPUs (AMD EPYC, Intel Xeon)."]}